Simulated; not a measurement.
{"material": "Yb₃Ge₅ on AlGaN₂(10-10)", "family": "contacts to nitride semiconductors", "design": {"semiconductor": "AlGaN2", "face": "(10-10)", "contact": "Yb3Ge5"}, "name": "Yb₃Ge₅ on AlGaN₂(10-10)", "semiconductor": "AlGaN2", "semiconductor_face": "(10-10)", "contact": "Yb3Ge5", "contact_structure": "AlB₂ type with ordered vacancies", "contact_space_group": "P-62m", "spin": "none, so any magnetic order is left out", "terminating_element": null, "segregated_element": null, "method": "Periodic cells of alternating semiconductor and contact, each with two interfaces and its own orientation of the contact, which takes the strain. The learned potential PET-MAD chose each cell's endings and arrangement. Our DFT code then relaxed all but the semiconductor's middle in r²SCAN (PAW, 480 eV). A barrier joins r²SCAN's Fermi level to the bulk's HSE06 band edges through the electrostatic potential in that middle, with spin–orbit coupling in the valence edge. It is the named face's, and the interface energy is the mean of that face's and the opposite one's. The interface energy is against the bulk semiconductor and the strained contact, whose strain energy is the learned potential's, at the chemical potentials given, which are in the middle of any range that is left free, and against the pure element for any added atoms. That with no reservoir has each cell at the potentials that favour it least, of those that the two crystals allow with the difference between the two mixed elements held as given. A relaxation has settled once its forces are under 0.12 eV/Å and the next step promises under 0.03 eV, or once they are under 0.35 eV/Å and two steps have gained under 0.03 eV.", "check_against_measurements": {"summary": "This method failed its comparison with measurements on such contacts. Against published electron barriers of 13 contacts on GaN and AlN, it was 1.16 eV off (root mean square), though studies of n-type and p-type layers differ by more than that among themselves. Within one study, the difference between two contacts was 1.00 eV off, which is worse than the 0.42 eV of predicting none. AlGaN₂, BN, most compounds and interface energies are unchecked. That comparison came before the search was made to favour stoichiometric faces, and a rerun of most of its cases was still worse than predicting none. The calculated gaps of GaN and AlN are 3.15 and 5.61 eV, against a measured 3.43 (Liu et al., MRS Proceedings) and 6.02 (Physical Review B 82, 075208, 2010). So these values are this method's, and aren't known to be a real contact's.", "properties": {}}, "notes": ["this face is nonpolar, but the ordered crystal's two sides differ, so the barrier is one side's, and is rough, as the potential's slope in the semiconductor's middle is followed in a straight line to the face", "every interface is clean and at 0 K; the search lets the outer 3 to 4 Å of each crystal mix, which for a reactive metal can take up most or all of the contact, as that may be only 11 Å thick", "the search is short and can miss the lowest arrangement, and the barriers have no image lowering or band bending", "the k-mesh is shifted to leave out the zone's centre, so states at a band's very edge aren't sampled; a negative barrier means that the Fermi level lies in the band, and its size is rough", "VASP supplied the band edges' small steps from the k-mesh to the true extrema, and the spin–orbit shift", "the two mixed elements' chemical potentials differ as the energies of formation of AlN and GaN do, or as nearly as the contact allows", "in choosing the cells, any more or less N than a stoichiometric face has was priced at whichever end of the semiconductor's range of chemical potentials favours it least", "AlGaN₂ is an ordered crystal, which stands for the alloy with equal parts"], "caution": "Some of these results are doubtful; see the notes after them.", "electron_barrier_eV": 1.45, "hole_barrier_eV": 2.73, "hse06_band_gap_eV": 4.18, "interface_energy_J_per_m2": 1.2, "interface_energy_with_no_reservoir_J_per_m2": 1.42, "values_are": "means over the cells", "cells_without_a_result": 0, "barrier_standard_error_eV": 0.19, "barrier_standard_error_is": "from the 0.27 eV by which such a contact's cells usually scatter", "chemical_potentials_against_the_elements_eV": {"Al": -2.6, "Ga": -0.65, "N": -0.65, "Yb": -0.88, "Ge": -0.53}, "cells": [{"contact_face": "(11-21)", "contact_strains_percent": [5.8, -5.8], "area_angstrom2": 64.1, "formula": "Al36Ga36Ge25N72Yb17", "electron_barrier_eV": 1.29, "hole_barrier_eV": 2.9, "interface_energy_J_per_m2": 1.18, "rough_electron_barrier_at_the_opposite_face_eV": 0.79, "k_mesh": [4, 4, 1], "largest_force_eV_per_angstrom": 0.199, "relaxation_settled": false, "thickest_mixed_layer_angstrom": 0.0, "contact_atoms": 42, "contact_atoms_over_3.6_angstrom_from_the_semiconductors": 26, "structure_from_the_learned_potential": {"lattice_angstrom": [[6.291, 5.098, 0.0], [-6.291, 5.098, 0.0], [-3.48, -0.364, 39.643]], "species": ["Yb", "Yb", "Yb", "Ge", "Ge", "Ge", "Ge", "Ge", "Ge", "Ge", "Yb", "Yb", "Yb", "Yb", "N", "N", "N", "N", "Al", "Al", "Al", "Al", "N", "N", "N", "N", "Ga", "Ga", "Ga", "Ga", "Al", "Al", "N", "Al", "Al", "N", "N", "N", "N", "N", "N", "N", "Ga", "Ga", "Ga", "Ga", "Al", "N", "Al", "N", "Al", "N", "Al", "N", "Ga", "N", "Ga", "N", "Ga", "N", "Ga", "N", "Al", "N", "Al", "N", "Al", "N", "Al", "N", "Ga", "N", "Ga", "N", "Ga", "N", "Ga", "N", "Al", "N", "Al", "N", "Al", "N", "Al", "N", "Ga", "N", "Ga", "N", "Ga", "N", "Ga", "N", "Al", "N", "Al", "N", "Al", "N", "Al", "N", "Ga", "N", "Ga", "N", "Ga", "N", "Ga", "N", "Al", "N", "Al", "N", "Al", "N", "Al", "N", "Ga", "N", "Ga", "N", "Ga", "N", "Ga", "N", "Al", "Al", "Al", "Al", "N", "N", "N", "N", "N", "N", "N", "N", "Ga", "Ga", "Ga", "Ga", "Al", "Al", "Al", "Al", "N", "N", "N", "N", "N", "N", "N", "Ga", "N", "Ga", "Ga", "Ga", "Yb", "Yb", "Yb", "Yb", "Ge", "Ge", "Ge", "Ge", "Ge", "Ge", "Yb", "Yb", "Yb", "Ge", "Ge", "Ge", "Ge", "Ge", "Ge", "Ge", "Yb", "Yb", "Yb", "Ge", "Ge", "Ge", "Ge", "Ge"], "cartesian_positions_angstrom": [[-1.554, 4.938, -16.801], [1.196, 9.75, -16.655], [1.993, 4.653, -16.648], [0.4, 7.059, -15.952], [-3.528, 7.063, -15.983], [4.691, 5.421, -15.662], [0.172, 5.347, -14.086], [-3.272, 5.356, -14.088], [0.194, 0.378, -13.889], [2.953, 5.456, -13.84], [-1.564, 7.971, -13.507], [-1.567, 2.855, -13.508], [1.599, 2.852, -13.294], [1.564, 7.968, -13.305], [3.152, 3.143, -11.396], [-0.004, 8.25, -11.408], [-0.003, 3.206, -11.437], [-3.14, 3.208, -11.435], [3.158, 5.025, -11.292], [-0.015, 10.129, -11.3], [-3.15, 5.08, -11.314], [0.007, 5.078, -11.313], [-1.571, 5.67, -10.474], [4.718, 5.677, -10.454], [-4.73, 5.672, -10.462], [1.582, 5.673, -10.455], [-1.57, 7.632, -10.427], [-1.571, 2.556, -10.454], [1.562, 2.543, -10.405], [1.584, 7.642, -10.411], [4.719, 5.098, -8.604], [-1.573, 5.092, -8.614], [-1.572, 8.303, -8.631], [-4.718, 5.096, -8.605], [1.573, 5.097, -8.601], [-1.572, 3.201, -8.646], [1.575, 8.304, -8.625], [1.568, 3.206, -8.621], [-3.144, 5.676, -7.73], [-0.004, 5.676, -7.729], [0.001, 0.577, -7.724], [3.146, 5.676, -7.724], [-3.142, 7.64, -7.707], [-0.002, 7.64, -7.707], [3.151, 7.64, -7.709], [-0.006, 2.54, -7.707], [-0.0, 5.105, -5.89], [-0.002, 3.212, -5.912], [-3.144, 5.106, -5.89], [-3.144, 3.213, -5.912], [3.146, 5.105, -5.888], [3.145, 3.212, -5.91], [0.001, 0.007, -5.888], [-0.0, 8.309, -5.911], [-1.573, 2.55, -4.994], [4.718, 5.681, -4.994], [1.573, 7.647, -4.994], [1.573, 5.681, -4.994], [1.573, 2.55, -4.994], [-4.718, 5.681, -4.994], [-1.573, 7.647, -4.994], [-1.573, 5.681, -4.994], [1.573, 5.109, -3.178], [1.573, 3.217, -3.178], [-1.573, 5.109, -3.178], [-1.573, 3.217, -3.178], [4.718, 5.109, -3.178], [-1.573, 8.314, -3.178], [-4.718, 5.109, -3.178], [1.573, 8.314, -3.178], [0.0, 2.55, -2.27], [0.0, 0.584, -2.27], [-3.145, 2.55, -2.27], [3.145, 5.681, -2.27], [3.145, 2.55, -2.27], [-3.145, 5.681, -2.27], [0.0, 7.647, -2.27], [0.0, 5.681, -2.27], [3.145, 5.109, -0.454], [3.145, 3.217, -0.454], [0.0, 5.109, -0.454], [0.0, 3.217, -0.454], [0.0, 0.012, -0.454], [0.0, 8.314, -0.454], [-3.145, 5.109, -0.454], [-3.145, 3.217, -0.454], [1.573, 2.55, 0.454], [-4.718, 5.681, 0.454], [-1.573, 2.55, 0.454], [4.718, 5.681, 0.454], [-1.573, 7.647, 0.454], [-1.573, 5.681, 0.454], [1.573, 7.647, 0.454], [1.573, 5.681, 0.454], [4.718, 5.109, 2.27], [-1.573, 8.314, 2.27], [1.573, 5.109, 2.27], [1.573, 3.217, 2.27], [-4.718, 5.109, 2.27], [1.573, 8.314, 2.27], [-1.573, 5.109, 2.27], [-1.573, 3.217, 2.27], [3.145, 2.55, 3.178], [-3.145, 5.681, 3.178], [0.0, 2.55, 3.178], [0.0, 0.584, 3.178], [0.0, 7.647, 3.178], [0.0, 5.681, 3.178], [-3.145, 2.55, 3.178], [3.145, 5.681, 3.178], [0.0, 0.012, 4.994], [0.0, 8.314, 4.994], [3.145, 5.109, 4.994], [3.145, 3.217, 4.994], [-3.145, 5.109, 4.994], [-3.145, 3.217, 4.994], [0.0, 5.109, 4.994], [0.0, 3.217, 4.994], [-1.572, 7.652, 5.895], [-1.57, 5.686, 5.89], [1.573, 2.553, 5.894], [-4.722, 5.685, 5.893], [1.575, 7.65, 5.902], [1.576, 5.688, 5.905], [-1.575, 2.552, 5.902], [4.715, 5.687, 5.907], [-4.729, 5.109, 7.684], [-1.563, 5.109, 7.68], [4.712, 5.113, 7.709], [1.584, 5.115, 7.705], [1.572, 3.22, 7.726], [-1.569, 8.317, 7.728], [-1.582, 3.215, 7.75], [1.58, 8.313, 7.751], [-3.146, 5.7, 8.541], [-0.004, 0.584, 8.602], [0.004, 5.683, 8.587], [3.148, 5.683, 8.648], [0.007, 2.543, 8.621], [-3.142, 7.668, 8.621], [-0.004, 7.643, 8.633], [3.142, 7.639, 8.662], [-3.143, 5.149, 10.296], [-0.005, 10.193, 10.391], [0.012, 5.101, 10.368], [3.143, 5.109, 10.466], [3.148, 3.207, 10.476], [0.02, 3.206, 10.473], [-0.02, 8.305, 10.481], [-3.145, 3.245, 10.589], [-4.706, 5.65, 11.287], [-1.579, 5.649, 11.271], [4.733, 5.678, 11.38], [-1.52, 2.496, 11.361], [1.556, 5.7, 11.35], [1.6, 2.516, 11.383], [-1.598, 7.621, 11.401], [1.519, 7.629, 11.419], [-3.14, 4.74, 13.02], [0.122, 0.454, 13.363], [-0.078, 5.613, 13.271], [3.178, 5.714, 13.62], [1.511, 3.156, 13.804], [-1.476, 8.185, 13.874], [-1.112, 3.008, 14.198], [1.202, 7.998, 14.286], [-3.212, 6.798, 15.142], [-0.984, 1.473, 16.222], [0.839, 3.92, 16.566], [-0.662, 8.713, 16.754], [-3.104, 3.836, 16.676], [-1.096, 5.872, 17.712], [3.092, 5.903, 17.061], [-3.31, 7.02, 17.623], [1.311, 3.076, 19.492], [-5.039, 4.646, 19.074], [-0.896, 4.415, 19.692], [3.497, 4.286, 18.984], [1.309, 6.488, 19.548], [-1.045, 1.445, 20.349], [-2.719, 6.615, 20.588], [-0.635, 8.715, 20.427], [-3.175, 3.636, 20.427], [1.256, 2.782, 22.564], [0.06, 6.953, 22.552], [2.722, 7.028, 22.342]]}, "structure_relaxed_in_r2scan": {"lattice_angstrom": [[6.291, 5.098, 0.0], [-6.291, 5.098, 0.0], [-3.466, -0.359, 38.934]], "species": ["Yb", "Yb", "Yb", "Ge", "Ge", "Ge", "Ge", "Ge", "Ge", "Ge", "Yb", "Yb", "Yb", "Yb", "N", "N", "N", "N", "Al", "Al", "Al", "Al", "N", "N", "N", "N", "Ga", "Ga", "Ga", "Ga", "Al", "Al", "N", "Al", "Al", "N", "N", "N", "N", "N", "N", "N", "Ga", "Ga", "Ga", "Ga", "Al", "N", "Al", "N", "Al", "N", "Al", "N", "Ga", "N", "Ga", "N", "Ga", "N", "Ga", "N", "Al", "N", "Al", "N", "Al", "N", "Al", "N", "Ga", "N", "Ga", "N", "Ga", "N", "Ga", "N", "Al", "N", "Al", "N", "Al", "N", "Al", "N", "Ga", "N", "Ga", "N", "Ga", "N", "Ga", "N", "Al", "N", "Al", "N", "Al", "N", "Al", "N", "Ga", "N", "Ga", "N", "Ga", "N", "Ga", "N", "Al", "N", "Al", "N", "Al", "N", "Al", "N", "Ga", "N", "Ga", "N", "Ga", "N", "Ga", "N", "Al", "Al", "Al", "Al", "N", "N", "N", "N", "N", "N", "N", "N", "Ga", "Ga", "Ga", "Ga", "Al", "Al", "Al", "Al", "N", "N", "N", "N", "N", "N", "N", "Ga", "N", "Ga", "Ga", "Ga", "Yb", "Yb", "Yb", "Yb", "Ge", "Ge", "Ge", "Ge", "Ge", "Ge", "Yb", "Yb", "Yb", "Ge", "Ge", "Ge", "Ge", "Ge", "Ge", "Ge", "Yb", "Yb", "Yb", "Ge", "Ge", "Ge", "Ge", "Ge"], "cartesian_positions_angstrom": [[-1.572, 5.036, -16.626], [1.138, 9.91, -16.489], [2.029, 4.777, -16.532], [0.48, 7.134, -15.898], [-3.581, 7.142, -15.957], [4.713, 5.595, -15.544], [0.051, 5.433, -13.992], [-3.183, 5.452, -13.995], [0.258, 0.447, -13.779], [2.891, 5.541, -13.784], [-1.566, 8.115, -13.525], [-1.569, 2.886, -13.491], [1.59, 2.951, -13.297], [1.578, 8.06, -13.287], [3.146, 3.153, -11.417], [0.002, 8.253, -11.422], [0.0, 3.204, -11.445], [-3.142, 3.206, -11.442], [3.152, 5.042, -11.316], [-0.004, 10.143, -11.312], [-3.15, 5.092, -11.34], [0.006, 5.091, -11.344], [-1.571, 5.662, -10.456], [4.719, 5.669, -10.441], [-4.721, 5.664, -10.43], [1.578, 5.664, -10.434], [-1.571, 7.621, -10.461], [-1.571, 2.545, -10.474], [1.564, 2.528, -10.431], [1.583, 7.626, -10.43], [4.718, 5.091, -8.616], [-1.572, 5.088, -8.626], [-1.572, 8.294, -8.643], [-4.716, 5.09, -8.61], [1.571, 5.09, -8.612], [-1.572, 3.195, -8.649], [1.576, 8.295, -8.629], [1.57, 3.198, -8.63], [-3.141, 5.67, -7.722], [-0.003, 5.671, -7.723], [-0.0, 0.573, -7.718], [3.146, 5.67, -7.719], [-3.142, 7.634, -7.721], [-0.004, 7.634, -7.72], [3.151, 7.633, -7.72], [-0.005, 2.535, -7.719], [-0.001, 5.104, -5.897], [-0.001, 3.209, -5.911], [-3.144, 5.104, -5.897], [-3.144, 3.209, -5.911], [3.146, 5.102, -5.895], [3.146, 3.208, -5.911], [-0.0, 0.005, -5.895], [-0.0, 8.305, -5.911], [-1.573, 2.55, -4.994], [4.718, 5.681, -4.994], [1.573, 7.647, -4.994], [1.573, 5.681, -4.994], [1.573, 2.55, -4.994], [-4.718, 5.681, -4.994], [-1.573, 7.647, -4.994], [-1.573, 5.681, -4.994], [1.573, 5.109, -3.178], [1.573, 3.217, -3.178], [-1.573, 5.109, -3.178], [-1.573, 3.217, -3.178], [4.718, 5.109, -3.178], [-1.573, 8.314, -3.178], [-4.718, 5.109, -3.178], [1.573, 8.314, -3.178], [0.0, 2.55, -2.27], [0.0, 0.584, -2.27], [-3.145, 2.55, -2.27], [3.145, 5.681, -2.27], [3.145, 2.55, -2.27], [-3.145, 5.681, -2.27], [0.0, 7.647, -2.27], [0.0, 5.681, -2.27], [3.145, 5.109, -0.454], [3.145, 3.217, -0.454], [0.0, 5.109, -0.454], [0.0, 3.217, -0.454], [0.0, 0.012, -0.454], [0.0, 8.314, -0.454], [-3.145, 5.109, -0.454], [-3.145, 3.217, -0.454], [1.573, 2.55, 0.454], [-4.718, 5.681, 0.454], [-1.573, 2.55, 0.454], [4.718, 5.681, 0.454], [-1.573, 7.647, 0.454], [-1.573, 5.681, 0.454], [1.573, 7.647, 0.454], [1.573, 5.681, 0.454], [4.718, 5.109, 2.27], [-1.573, 8.314, 2.27], [1.573, 5.109, 2.27], [1.573, 3.217, 2.27], [-4.718, 5.109, 2.27], [1.573, 8.314, 2.27], [-1.573, 5.109, 2.27], [-1.573, 3.217, 2.27], [3.145, 2.55, 3.178], [-3.145, 5.681, 3.178], [0.0, 2.55, 3.178], [0.0, 0.584, 3.178], [0.0, 7.647, 3.178], [0.0, 5.681, 3.178], [-3.145, 2.55, 3.178], [3.145, 5.681, 3.178], [0.0, 0.012, 4.994], [0.0, 8.314, 4.994], [3.145, 5.109, 4.994], [3.145, 3.217, 4.994], [-3.145, 5.109, 4.994], [-3.145, 3.217, 4.994], [0.0, 5.109, 4.994], [0.0, 3.217, 4.994], [-1.572, 7.653, 5.909], [-1.57, 5.686, 5.895], [1.573, 2.556, 5.909], [-4.721, 5.687, 5.896], [1.576, 7.65, 5.916], [1.576, 5.687, 5.909], [-1.576, 2.553, 5.917], [4.716, 5.687, 5.91], [-4.728, 5.11, 7.702], [-1.563, 5.109, 7.7], [4.713, 5.117, 7.728], [1.579, 5.118, 7.727], [1.571, 3.222, 7.733], [-1.569, 8.319, 7.733], [-1.583, 3.212, 7.755], [1.581, 8.311, 7.753], [-3.145, 5.708, 8.561], [-0.0, 0.586, 8.62], [0.0, 5.683, 8.614], [3.146, 5.689, 8.665], [0.005, 2.545, 8.651], [-3.144, 7.675, 8.646], [-0.002, 7.644, 8.657], [3.141, 7.65, 8.7], [-3.143, 5.178, 10.33], [-0.003, 10.191, 10.428], [0.01, 5.1, 10.422], [3.138, 5.11, 10.496], [3.148, 3.207, 10.491], [0.016, 3.206, 10.477], [-0.015, 8.304, 10.474], [-3.149, 3.26, 10.584], [-4.704, 5.665, 11.333], [-1.578, 5.648, 11.332], [4.736, 5.678, 11.408], [-1.519, 2.507, 11.419], [1.551, 5.689, 11.396], [1.59, 2.547, 11.443], [-1.582, 7.635, 11.444], [1.504, 7.632, 11.486], [-3.135, 4.538, 12.942], [0.194, 0.517, 13.378], [-0.148, 5.623, 13.361], [3.197, 5.673, 13.581], [1.447, 3.247, 13.84], [-1.384, 8.285, 13.836], [-1.141, 2.984, 14.248], [1.224, 8.0, 14.237], [-3.175, 6.715, 14.811], [-0.945, 1.324, 16.197], [1.092, 3.473, 16.731], [-0.964, 8.662, 16.729], [-2.97, 3.616, 16.624], [-0.796, 5.751, 17.126], [3.027, 5.793, 16.998], [-3.153, 6.502, 17.193], [1.225, 3.459, 19.786], [-5.033, 4.767, 18.582], [-0.932, 4.529, 19.278], [3.42, 4.521, 19.148], [1.215, 6.618, 19.254], [-0.984, 1.536, 19.671], [-2.85, 6.671, 19.992], [-0.669, 8.771, 20.063], [-3.179, 3.665, 19.998], [1.281, 2.91, 22.199], [-0.112, 7.186, 22.072], [2.627, 7.195, 22.008]]}}, {"contact_face": "(11-21)", "contact_strains_percent": [5.8, -5.8], "area_angstrom2": 64.1, "formula": "Al36Ga36Ge25N72Yb17", "electron_barrier_eV": 1.62, "hole_barrier_eV": 2.57, "interface_energy_J_per_m2": 1.22, "rough_electron_barrier_at_the_opposite_face_eV": 1.11, "k_mesh": [4, 4, 1], "largest_force_eV_per_angstrom": 0.103, "relaxation_settled": true, "thickest_mixed_layer_angstrom": 0.0, "contact_atoms": 42, "contact_atoms_over_3.6_angstrom_from_the_semiconductors": 26, "structure_from_the_learned_potential": {"lattice_angstrom": [[6.291, 5.098, 0.0], [-6.291, 5.098, 0.0], [0.343, 5.054, 39.759]], "species": ["Yb", "Yb", "Yb", "Ge", "Ge", "Ge", "Ge", "Ge", "Ge", "Ge", "Yb", "Yb", "Yb", "Yb", "N", "N", "N", "N", "Al", "Al", "Al", "Al", "N", "Ga", "N", "N", "N", "Ga", "Ga", "Ga", "N", "Al", "Al", "Al", "Al", "N", "N", "N", "N", "N", "N", "N", "Ga", "Ga", "Ga", "Ga", "Al", "N", "Al", "N", "Al", "N", "Al", "N", "Ga", "N", "Ga", "N", "Ga", "N", "Ga", "N", "Al", "N", "Al", "N", "Al", "N", "Al", "N", "Ga", "N", "Ga", "N", "Ga", "N", "Ga", "N", "Al", "N", "Al", "N", "Al", "N", "Al", "N", "Ga", "N", "Ga", "N", "Ga", "N", "Ga", "N", "Al", "N", "Al", "N", "Al", "N", "Al", "N", "Ga", "N", "Ga", "N", "Ga", "N", "Ga", "N", "Al", "N", "Al", "N", "Al", "N", "Al", "N", "Ga", "N", "Ga", "N", "Ga", "N", "Ga", "N", "Al", "Al", "Al", "Al", "N", "N", "N", "N", "N", "N", "N", "N", "Ga", "Ga", "Ga", "Ga", "Al", "Al", "Al", "Al", "N", "N", "N", "N", "N", "N", "N", "N", "Ga", "Ga", "Ga", "Ga", "Yb", "Yb", "Yb", "Yb", "Ge", "Ge", "Ge", "Ge", "Ge", "Ge", "Yb", "Yb", "Yb", "Ge", "Ge", "Ge", "Ge", "Ge", "Ge", "Ge", "Yb", "Yb", "Yb", "Ge", "Ge", "Ge", "Ge", "Ge"], "cartesian_positions_angstrom": [[-4.728, 6.382, -16.698], [3.825, 6.378, -16.783], [-0.693, 6.373, -16.714], [-2.726, 4.134, -16.088], [-0.412, 9.226, -16.06], [1.574, 4.532, -15.616], [-0.346, 0.563, -14.092], [-2.796, 5.657, -14.103], [3.252, 5.617, -13.86], [-0.098, 5.615, -13.841], [1.578, 8.169, -13.675], [-1.562, 3.065, -13.358], [-1.577, 8.158, -13.347], [1.575, 2.752, -13.247], [-3.147, 3.206, -11.454], [-0.0, 8.304, -11.448], [0.001, 3.162, -11.381], [3.143, 3.163, -11.38], [3.137, 5.057, -11.304], [0.009, 5.056, -11.3], [-0.014, 10.158, -11.298], [-3.129, 5.06, -11.298], [-4.718, 5.685, -10.491], [1.573, 7.644, -10.5], [1.573, 5.672, -10.447], [4.713, 5.673, -10.448], [-1.568, 5.674, -10.445], [-1.587, 2.54, -10.427], [-1.559, 7.638, -10.423], [1.572, 2.554, -10.369], [1.573, 8.296, -8.672], [-4.718, 5.085, -8.617], [1.574, 5.109, -8.6], [-1.572, 5.095, -8.601], [4.717, 5.095, -8.602], [-1.578, 3.205, -8.632], [-1.569, 8.302, -8.629], [1.572, 3.215, -8.596], [-3.151, 5.674, -7.73], [0.005, 0.577, -7.731], [-0.002, 5.679, -7.72], [3.147, 5.678, -7.72], [0.01, 7.642, -7.718], [3.137, 7.642, -7.719], [-0.009, 2.542, -7.701], [-3.138, 7.639, -7.7], [0.0, 5.107, -5.888], [-0.002, 3.213, -5.906], [-3.146, 5.104, -5.89], [-3.148, 3.211, -5.916], [3.146, 5.107, -5.887], [3.147, 3.213, -5.906], [0.002, 0.006, -5.891], [0.002, 8.309, -5.915], [-1.573, 2.55, -4.994], [4.718, 5.681, -4.994], [1.573, 7.647, -4.994], [1.573, 5.681, -4.994], [1.573, 2.55, -4.994], [-4.718, 5.681, -4.994], [-1.573, 7.647, -4.994], [-1.573, 5.681, -4.994], [1.573, 5.109, -3.178], [1.573, 3.217, -3.178], [-1.573, 5.109, -3.178], [-1.573, 3.217, -3.178], [4.718, 5.109, -3.178], [-1.573, 8.314, -3.178], [-4.718, 5.109, -3.178], [1.573, 8.314, -3.178], [0.0, 2.55, -2.27], [0.0, 0.584, -2.27], [-3.145, 2.55, -2.27], [3.145, 5.681, -2.27], [3.145, 2.55, -2.27], [-3.145, 5.681, -2.27], [0.0, 7.647, -2.27], [0.0, 5.681, -2.27], [3.145, 5.109, -0.454], [3.145, 3.217, -0.454], [0.0, 5.109, -0.454], [0.0, 3.217, -0.454], [0.0, 0.012, -0.454], [0.0, 8.314, -0.454], [-3.145, 5.109, -0.454], [-3.145, 3.217, -0.454], [1.573, 2.55, 0.454], [-4.718, 5.681, 0.454], [-1.573, 2.55, 0.454], [4.718, 5.681, 0.454], [-1.573, 7.647, 0.454], [-1.573, 5.681, 0.454], [1.573, 7.647, 0.454], [1.573, 5.681, 0.454], [4.718, 5.109, 2.27], [-1.573, 8.314, 2.27], [1.573, 5.109, 2.27], [1.573, 3.217, 2.27], [-4.718, 5.109, 2.27], [1.573, 8.314, 2.27], [-1.573, 5.109, 2.27], [-1.573, 3.217, 2.27], [3.145, 2.55, 3.178], [-3.145, 5.681, 3.178], [0.0, 2.55, 3.178], [0.0, 0.584, 3.178], [0.0, 7.647, 3.178], [0.0, 5.681, 3.178], [-3.145, 2.55, 3.178], [3.145, 5.681, 3.178], [0.0, 0.012, 4.994], [0.0, 8.314, 4.994], [3.145, 5.109, 4.994], [3.145, 3.217, 4.994], [-3.145, 5.109, 4.994], [-3.145, 3.217, 4.994], [0.0, 5.109, 4.994], [0.0, 3.217, 4.994], [-1.571, 7.652, 5.901], [-1.573, 5.687, 5.896], [1.572, 2.553, 5.899], [-4.718, 5.686, 5.897], [1.574, 7.652, 5.903], [1.572, 5.688, 5.896], [-1.574, 2.553, 5.902], [4.718, 5.686, 5.898], [1.575, 5.114, 7.691], [-1.569, 5.11, 7.689], [4.72, 5.114, 7.694], [-4.721, 5.11, 7.691], [1.571, 3.218, 7.736], [-1.577, 3.216, 7.743], [-1.569, 8.316, 7.742], [1.577, 8.314, 7.746], [0.001, 5.69, 8.589], [3.146, 5.69, 8.592], [0.001, 0.587, 8.595], [-3.146, 5.69, 8.582], [-0.003, 2.55, 8.64], [-3.146, 7.652, 8.628], [0.005, 7.649, 8.644], [3.148, 7.651, 8.661], [0.007, 5.108, 10.367], [3.151, 5.116, 10.369], [-0.0, 10.212, 10.38], [-3.15, 5.119, 10.353], [-0.004, 3.214, 10.486], [3.144, 3.218, 10.497], [0.008, 8.314, 10.516], [-3.145, 3.223, 10.536], [1.578, 5.672, 11.32], [-1.571, 5.69, 11.312], [4.717, 5.647, 11.319], [-4.719, 5.674, 11.324], [-1.553, 2.533, 11.466], [-1.578, 7.637, 11.377], [1.57, 2.54, 11.391], [1.57, 7.635, 11.453], [0.03, 5.395, 13.288], [3.151, 5.412, 13.294], [-0.03, 0.241, 13.342], [-3.121, 5.163, 13.221], [1.362, 2.76, 13.982], [-1.326, 2.861, 14.042], [-1.38, 7.82, 14.15], [1.397, 7.984, 14.216], [1.603, 4.434, 15.88], [4.112, 4.101, 16.131], [2.5, 1.307, 16.439], [3.506, 7.137, 16.551], [-0.092, 7.078, 16.982], [-1.809, 4.609, 17.69], [-0.25, 10.368, 17.362], [0.138, 3.0, 17.432], [1.77, 2.333, 19.309], [1.93, 6.276, 19.224], [-2.183, 6.287, 19.478], [-0.32, 1.095, 19.754], [-4.344, 4.264, 19.928], [3.942, 4.133, 20.162], [-0.195, 4.188, 20.455], [3.866, 7.122, 20.612], [-0.067, 7.148, 20.522], [1.93, 3.218, 22.474], [-2.419, 3.477, 22.602], [-0.066, 8.592, 22.546]]}, "structure_relaxed_in_r2scan": {"lattice_angstrom": [[6.291, 5.098, 0.0], [-6.291, 5.098, 0.0], [0.311, 5.039, 38.899]], "species": ["Yb", "Yb", "Yb", "Ge", "Ge", "Ge", "Ge", "Ge", "Ge", "Ge", "Yb", "Yb", "Yb", "Yb", "N", "N", "N", "N", "Al", "Al", "Al", "Al", "N", "Ga", "N", "N", "N", "Ga", "Ga", "Ga", "N", "Al", "Al", "Al", "Al", "N", "N", "N", "N", "N", "N", "N", "Ga", "Ga", "Ga", "Ga", "Al", "N", "Al", "N", "Al", "N", "Al", "N", "Ga", "N", "Ga", "N", "Ga", "N", "Ga", "N", "Al", "N", "Al", "N", "Al", "N", "Al", "N", "Ga", "N", "Ga", "N", "Ga", "N", "Ga", "N", "Al", "N", "Al", "N", "Al", "N", "Al", "N", "Ga", "N", "Ga", "N", "Ga", "N", "Ga", "N", "Al", "N", "Al", "N", "Al", "N", "Al", "N", "Ga", "N", "Ga", "N", "Ga", "N", "Ga", "N", "Al", "N", "Al", "N", "Al", "N", "Al", "N", "Ga", "N", "Ga", "N", "Ga", "N", "Ga", "N", "Al", "Al", "Al", "Al", "N", "N", "N", "N", "N", "N", "N", "N", "Ga", "Ga", "Ga", "Ga", "Al", "Al", "Al", "Al", "N", "N", "N", "N", "N", "N", "N", "N", "Ga", "Ga", "Ga", "Ga", "Yb", "Yb", "Yb", "Yb", "Ge", "Ge", "Ge", "Ge", "Ge", "Ge", "Yb", "Yb", "Yb", "Ge", "Ge", "Ge", "Ge", "Ge", "Ge", "Ge", "Yb", "Yb", "Yb", "Ge", "Ge", "Ge", "Ge", "Ge"], "cartesian_positions_angstrom": [[-4.749, 6.27, -16.539], [4.133, 6.341, -16.452], [-1.055, 6.323, -16.404], [-2.867, 4.059, -15.992], [-0.301, 9.147, -15.909], [1.551, 5.191, -15.66], [-0.111, 0.623, -13.895], [-3.039, 5.711, -13.915], [3.324, 5.669, -13.757], [-0.168, 5.668, -13.751], [1.579, 8.136, -13.563], [-1.573, 3.114, -13.339], [-1.566, 8.206, -13.316], [1.58, 3.072, -13.38], [-3.139, 3.218, -11.441], [-0.006, 8.315, -11.433], [0.005, 3.199, -11.412], [3.142, 3.199, -11.407], [3.144, 5.094, -11.305], [0.005, 5.092, -11.302], [-0.009, 10.196, -11.342], [-3.136, 5.098, -11.347], [-4.717, 5.683, -10.453], [1.574, 7.658, -10.492], [1.574, 5.69, -10.416], [4.721, 5.685, -10.414], [-1.575, 5.684, -10.417], [-1.578, 2.546, -10.449], [-1.568, 7.644, -10.441], [1.573, 2.546, -10.444], [1.574, 8.304, -8.649], [-4.717, 5.098, -8.631], [1.574, 5.106, -8.61], [-1.575, 5.101, -8.611], [4.721, 5.102, -8.61], [-1.574, 3.208, -8.629], [-1.571, 8.306, -8.625], [1.573, 3.21, -8.625], [-3.15, 5.679, -7.715], [0.006, 0.582, -7.715], [-0.001, 5.68, -7.71], [3.147, 5.68, -7.709], [0.007, 7.643, -7.726], [3.14, 7.643, -7.727], [-0.001, 2.544, -7.721], [-3.145, 7.641, -7.72], [-0.0, 5.106, -5.898], [-0.0, 3.21, -5.904], [-3.147, 5.105, -5.901], [-3.146, 3.21, -5.907], [3.146, 5.106, -5.897], [3.146, 3.21, -5.903], [0.002, 0.008, -5.9], [0.001, 8.308, -5.906], [-1.573, 2.55, -4.994], [4.718, 5.681, -4.994], [1.573, 7.647, -4.994], [1.573, 5.681, -4.994], [1.573, 2.55, -4.994], [-4.718, 5.681, -4.994], [-1.573, 7.647, -4.994], [-1.573, 5.681, -4.994], [1.573, 5.109, -3.178], [1.573, 3.217, -3.178], [-1.573, 5.109, -3.178], [-1.573, 3.217, -3.178], [4.718, 5.109, -3.178], [-1.573, 8.314, -3.178], [-4.718, 5.109, -3.178], [1.573, 8.314, -3.178], [0.0, 2.55, -2.27], [0.0, 0.584, -2.27], [-3.145, 2.55, -2.27], [3.145, 5.681, -2.27], [3.145, 2.55, -2.27], [-3.145, 5.681, -2.27], [0.0, 7.647, -2.27], [0.0, 5.681, -2.27], [3.145, 5.109, -0.454], [3.145, 3.217, -0.454], [0.0, 5.109, -0.454], [0.0, 3.217, -0.454], [0.0, 0.012, -0.454], [0.0, 8.314, -0.454], [-3.145, 5.109, -0.454], [-3.145, 3.217, -0.454], [1.573, 2.55, 0.454], [-4.718, 5.681, 0.454], [-1.573, 2.55, 0.454], [4.718, 5.681, 0.454], [-1.573, 7.647, 0.454], [-1.573, 5.681, 0.454], [1.573, 7.647, 0.454], [1.573, 5.681, 0.454], [4.718, 5.109, 2.27], [-1.573, 8.314, 2.27], [1.573, 5.109, 2.27], [1.573, 3.217, 2.27], [-4.718, 5.109, 2.27], [1.573, 8.314, 2.27], [-1.573, 5.109, 2.27], [-1.573, 3.217, 2.27], [3.145, 2.55, 3.178], [-3.145, 5.681, 3.178], [0.0, 2.55, 3.178], [0.0, 0.584, 3.178], [0.0, 7.647, 3.178], [0.0, 5.681, 3.178], [-3.145, 2.55, 3.178], [3.145, 5.681, 3.178], [0.0, 0.012, 4.994], [0.0, 8.314, 4.994], [3.145, 5.109, 4.994], [3.145, 3.217, 4.994], [-3.145, 5.109, 4.994], [-3.145, 3.217, 4.994], [0.0, 5.109, 4.994], [0.0, 3.217, 4.994], [-1.571, 7.65, 5.917], [-1.572, 5.685, 5.893], [1.573, 2.55, 5.913], [-4.718, 5.684, 5.894], [1.574, 7.65, 5.918], [1.573, 5.685, 5.892], [-1.574, 2.551, 5.917], [4.719, 5.684, 5.895], [1.576, 5.11, 7.707], [-1.569, 5.107, 7.708], [4.723, 5.11, 7.713], [-4.718, 5.107, 7.71], [1.577, 3.213, 7.731], [-1.575, 3.212, 7.737], [-1.564, 8.31, 7.738], [1.577, 8.31, 7.74], [0.004, 5.689, 8.597], [3.148, 5.689, 8.598], [0.005, 0.585, 8.606], [-3.142, 5.686, 8.595], [0.001, 2.547, 8.658], [-3.14, 7.647, 8.655], [0.009, 7.65, 8.674], [3.146, 7.651, 8.683], [0.009, 5.108, 10.393], [3.151, 5.109, 10.394], [0.008, 10.207, 10.417], [-3.145, 5.113, 10.391], [0.004, 3.216, 10.468], [3.154, 3.216, 10.481], [0.017, 8.311, 10.507], [-3.143, 3.219, 10.516], [1.582, 5.667, 11.352], [-1.566, 5.689, 11.343], [4.72, 5.646, 11.345], [-4.709, 5.672, 11.359], [-1.549, 2.558, 11.485], [-1.57, 7.67, 11.439], [1.577, 2.567, 11.434], [1.577, 7.667, 11.523], [0.039, 5.425, 13.267], [3.179, 5.487, 13.262], [-0.027, 0.276, 13.365], [-3.105, 5.299, 13.246], [1.34, 2.784, 13.921], [-1.333, 2.902, 13.978], [-1.358, 7.849, 14.079], [1.444, 8.046, 14.149], [1.673, 4.603, 15.693], [4.136, 4.118, 16.105], [2.479, 1.572, 16.376], [3.606, 7.143, 16.493], [-0.094, 7.068, 16.814], [-1.915, 4.768, 17.388], [-0.162, 10.319, 17.169], [0.074, 3.27, 17.092], [1.604, 2.38, 19.007], [1.883, 6.192, 18.959], [-2.262, 6.305, 19.376], [-0.401, 1.071, 19.522], [-4.42, 4.338, 19.587], [3.913, 4.131, 19.707], [-0.303, 4.22, 20.033], [3.772, 7.3, 20.152], [-0.073, 7.272, 20.104], [1.868, 2.695, 21.743], [-2.599, 3.45, 22.379], [0.044, 8.563, 22.344]]}}], "notes_on_the_results": {"notes": ["the relaxation of cell 1 stopped before it had settled, so those values aren't a fully relaxed interface's", "the search could add or remove atoms at the chemical potentials given, as if from a reservoir, and the interface energy includes what that gained; had the two crystals been their only source, with pure elements left over or the alloy's proportions shifted, the same cells would give 1.42 J/m², or less if those elements reacted in turn", "the learned potential has this contact's own cell up to 6% from r²SCAN's, so its choice of cells, and the strain energy that the interface energy rests on, are less sure"]}, "run_times": ["structure search with the learned potential PET-MAD, 2 runs (186 atoms): 689 to 1,317 s each on 16 vCPUs (AMD EPYC).", "r²SCAN relaxation in our DFT code, 2 runs (186 atoms): 5,296 to 5,421 s each on 16 vCPUs (Intel Xeon).", "r²SCAN single point in our DFT code, 2 runs (186 atoms): 5,364 to 7,520 s each on 16 vCPUs (Intel Xeon)."]}